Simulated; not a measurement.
{"formula": "Ti4Sb3", "space_group": "I-43d", "property": "plasma frequency and Fermi velocity", "method": {"name": "r²SCAN", "program": "The DFT code and BoltzTraP2 26.3.1", "known_error": "In our tests on 28 metals, its plasma frequencies missed the measured ones by 13% in the median and were mostly too high, most of all in the magnets Fe and FeSn, at 1.7 and 2.6 times the measured."}, "notes": ["BoltzTraP2 interpolated the bands from 84 irreducible k-points. The sums over the Fermi surface are at 300 K, without spin–orbit coupling. The plasma frequency is Drude's, unscreened. All electrons are taken to have one mean free path λ, which isn't calculated. Correlations that make electrons heavier are left out."], "structure": {"cell": {"a": 8.19}, "sites": [["Ti", "16c", 0.082, 0.082, 0.082], ["Sb", "12a", 0.375, 0, 0.25]], "relaxed_in": "r²SCAN", "starting_structure": "a calculated one, made by putting other elements into a structure from the Materials Project or the Crystallography Open Database and relaxing it with the learned potential PET-OMat"}, "values": {"plasma_frequency_eV": 2.37, "rms_fermi_velocity_1e5_m_per_s": 2.22, "resistivity_times_mean_free_path_1e-16_ohm_m2": 20.3}, "ground_state": {"method": "r²SCAN", "program": "dft", "energy_above_hull_meV_per_atom": 30, "magnetic_order": "none"}, "notes_on_the_results": {"notes": ["On their own k-mesh, these sums have 0.86 states per eV and atom at the Fermi level."]}, "run_times": {"this_property": ["r²SCAN single point with band energies (14 atoms, 6×6×6 k-mesh, bands at 20 k-points): 23 s on 4 vCPUs (AMD EPYC).", "r²SCAN single point with band energies, 4 runs (14 atoms, 6×6×6 k-mesh): from 12 s (bands at 47 k-points) to 50 s (bands at 320 k-points) on 16 vCPUs (AMD EPYC), summing to 2.0 min.", "BoltzTraP2, band interpolation and Boltzmann transport, 3 runs (14 atoms, 10 bands): from 4 s (47 irreducible k-points) to 6 s (20 irreducible k-points) on 4 vCPUs (AMD EPYC), summing to 15 s.", "Together these used 35 vCPU-minutes."]}}